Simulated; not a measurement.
{"formula": "SnSe2", "space_group": "P6_3mc", "property": "one free layer's structure and bands, and the energy to peel it off the crystal", "method": {"name": "r²SCAN+rVV10, with HSE06 for the gap that is marked so", "program": "dft", "known_error": "In our tests its exfoliation energies lay within the wide scatter of measurements for three crystals and 35% under the one measurement for a fourth, the gaps of 11 monolayers were on average a fifth narrower than tunnelling spectra give on a substrate (which itself narrows them), and the ionisation energies of three dichalcogenides were within 0.15 eV of the usual values on a substrate, so that with the narrow gaps their affinities came out 0.4 to 0.6 eV too large, while wide-gap BN's ionisation energy was 1.5 eV too small. Those tests were all without HSE06."}, "notes": ["The layer's other figures leave out spin–orbit coupling.", "The shortest contact between the crystal's layers is Se–Se.", "The layer was relaxed with about 14 Å of vacuum between its images, keeping its symmetry, and wasn't tested for distortions or unstable vibrations. Its cell is converged to about 0.3% by its stress, with any steps made between relaxations in fixed cells.", "The space group and the ground state are the bulk crystal's, as are the sizes of the errors in the later notes, though their warnings about the method hold for the layer too."], "caution": "Some of these results are doubtful; see the notes after them.", "structure": {"free_layer": {"layer_group_in_its_standard_setting": "p-3m1", "cell": {"a": 3.816, "b": 3.816, "gamma": 120.0}, "columns": ["element", "x", "y", "height_Å"], "atoms": [["Sn", 0.0, 0.0, 0.0], ["Se", 0.6667, 0.3333, -1.577], ["Se", 0.3333, 0.6667, 1.577]], "relaxed_in": "r²SCAN+rVV10"}, "bulk_crystal": {"cell": {"a": 3.825, "c": 12.457}, "sites": [["Sn", "2b", "1/3", "2/3", 0], ["Se", "2a", 0, 0, 0.1267], ["Se", "2b", "1/3", "2/3", 0.3735]], "relaxed_in": "r²SCAN+rVV10", "starting_structure": "a calculated one from the Alexandria database"}}, "values": {"exfoliation_energy_meV_per_Å2": 17.1, "exfoliation_energy_meV_per_atom": 72, "layer_band_gap_eV": 1.1, "layer_gap_is_direct": false, "layer_least_direct_gap_eV": 1.45, "layer_valence_top_at": "a point 0.3 of the way from Γ to M", "layer_conduction_bottom_at": "M", "layer_band_gap_hse06_eV": 1.47, "layer_band_gap_with_spin_orbit_eV": 1.07, "layer_ionisation_energy_eV": 6.33, "layer_electron_affinity_eV": 5.23, "layer_magnetic_order": "none", "layer_thickness_between_outermost_nuclei_Å": 3.15, "layer_strain_when_freed_percent": -0.2, "layer_spacing_in_the_crystal_Å": 6.23, "shortest_contact_between_layers_Å": 3.79}, "ground_state": {"method": "r²SCAN+rVV10", "program": "dft", "energy_above_hull_meV_per_atom": 0, "magnetic_order": "none"}, "notes_on_the_results": {"notes": ["Where the edges lie is less sure than the gap, since other valleys may come close.", "In HSE06, by the DFT code, at the same positions and without spin–orbit coupling, the layer's gap is 1.47 eV, indirect by 0.38 eV. The crystal's gap in HSE06 is 1.10 eV.", "In the DFT code's r²SCAN+rVV10, the layer's gap is 1.07 eV with spin–orbit coupling and 1.10 eV without.", "The remaining notes are on the crystal's structure and ground state.", "At its size, the gap in r²SCAN+rVV10 is typically 20 to 40% too narrow, by our tests, and can be under half the real one."]}, "run_times": {"this_property": ["r²SCAN+rVV10 single point, 5 runs: from 5 s (3 atoms, 36 k-points, cell with vacuum) to 23 s (6 atoms, 192 k-points) on 4 vCPUs (AMD EPYC), summing to 48 s.", "r²SCAN+rVV10 relaxation in a fixed cell, 3 runs (3 atoms, 64 k-points, cell with vacuum, 4 steps): 5 to 7 s each on 4 vCPUs (AMD EPYC), summing to 18 s.", "r²SCAN+rVV10 single point with band energies, 6 runs (3 atoms, 36 k-points, cell with vacuum): from 5 s (bands at 32 k-points) to 7 s (bands at 22 k-points) on 4 vCPUs (AMD EPYC), summing to 37 s.", "HSE06 single point with band energies, 2 runs: 13 s (3 atoms, 98 k-points, bands at 2 k-points, cell with vacuum) and 31 s (6 atoms, 147 k-points, bands at 4 k-points) on 16 vCPUs (AMD EPYC).", "r²SCAN+rVV10+SOC single point with band energies (3 atoms, 36 k-points, bands at 9 k-points, cell with vacuum): 10 s on 4 vCPUs (AMD EPYC).", "Together these used 19 vCPU-minutes."]}}